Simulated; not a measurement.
{"formula": "NaPr(SeO4)2", "space_group": "P-1", "property": "point defect", "of": {"defect": "interstitial O"}, "method": {"name": "HSE06 supercell at one k-point, with the atoms held where r²SCAN left them after a search in PBEsol, and corrected for its size", "program": "VASP 6.6.1, with our DFT code for the band gap and the permittivities, and pydefect 0.10.1 for the correction"}, "notes": ["Charges from +2 to −2 were calculated, in a supercell of 72 atoms whose images lie 9.7 Å apart. There, at one mean-value k-point, away from Γ, VASP relaxed 16 defect structures with PBEsol, and then, with r²SCAN, the best at each charge that the defect held. A relaxation stops, often at its first step in the second functional, once it is predicted to gain under 4 meV more in the first or 8 meV in the second, and that gain is counted. One that runs out of steps may have up to 50 meV left. The size correction (after Kumagai and Oba) uses a static permittivity of 6.9 to 9.5 by axis.", "A real Pr ion may take a hole itself, and turn tetravalent, so a state or level that has holes on other atoms may not be real.", "Each charge's spin was chosen at a k-point that splits degenerate levels, and in PBEsol unless another came close there, so a higher one may be the true one. Only its likeliest places were calculated, so a lower one may have been missed. Only the nearest neighbours are listed, so longer bonds may be left out.", "The remaining notes are on the crystal's structure and ground state.", "Pr is calculated as trivalent, with its 4f electrons held in the core, so their moment and levels are left out. Its PAW file is pslibrary's, regenerated with an added f projector that was set by agreement with VASP.", "Pr's filled 4f level can really lie above the anions' bands, and narrow the gap greatly.", "The gap in r²SCAN is usually too narrow, unless a real 4f level lies inside it."], "caution": "Some of these results are doubtful; see the notes after them.", "values": {"host_band_gap_eV": 5.78, "stable_charges": [2, 1, 0, -1, -2], "transition_levels": [{"charges": "+2/+1", "above_valence_band_eV": 0.47, "below_conduction_band_eV": 5.31}, {"charges": "+1/0", "above_valence_band_eV": 2.32, "below_conduction_band_eV": 3.46}, {"charges": "0/-1", "above_valence_band_eV": 2.66, "below_conduction_band_eV": 3.12}, {"charges": "-1/-2", "above_valence_band_eV": 3.3, "below_conduction_band_eV": 2.48}]}, "structure": {"cell": {"a": 6.611, "b": 7.158, "c": 7.382, "alpha": 80.85, "beta": 82.91, "gamma": 89.58}, "sites": [["Na", "2i", 0.0723, 0.1915, 0.2171], ["Pr", "2i", 0.3566, 0.694, 0.3009], ["Se", "2i", 0.1339, 0.3146, 0.7162], ["Se", "2i", 0.4274, 0.7856, 0.7883], ["O", "2i", 0.0058, 0.8534, 0.3381], ["O", "2i", 0.0327, 0.5161, 0.2613], ["O", "2i", 0.2575, 0.2443, 0.8932], ["O", "2i", 0.2725, 0.7972, 0.9784], ["O", "2i", 0.2859, 0.7865, 0.6201], ["O", "2i", 0.3213, 0.3871, 0.5481], ["O", "2i", 0.4096, 0.0356, 0.2593], ["O", "2i", 0.4358, 0.4052, 0.1812]], "relaxed_in": "r²SCAN", "starting_structure": "a calculated one from the Materials Project"}, "ground_state": {"method": "r²SCAN", "program": "our DFT code", "energy_above_hull_meV_per_atom": 0, "magnetic_order_without_4f_moments": "none"}, "notes_on_the_results": {"notes": ["VASP then ran HSE06 on five of the defect's structures and on the perfect cell, with the atoms held. Those are the states that were stable in r²SCAN or might become so, and the hybrid hasn't tested any other charge. The valence-band top is the perfect cell's highest level, moved by r²SCAN's step from its k-point to the true top, and the gap of 5.8 eV is HSE06's by our DFT code. The 4f electrons of Pr are held in the core, so any band edge, level or trapping that they would bring is left out.", "As the Fermi level rises through the gap, the defect's charge goes from +2 to +1, then 0, then −1, then −2. (+2/+1) lies 0.47 eV above the valence-band top and 5.31 eV below the conduction-band bottom. (+1/0) lies 2.32 eV above the valence-band top and 3.46 eV below the conduction-band bottom. (0/−1) lies 2.66 eV above the valence-band top and 3.12 eV below the conduction-band bottom. (−1/−2) lies 3.30 eV above the valence-band top and 2.48 eV below the conduction-band bottom.", "Counting from the valence-band top, the study from r²SCAN's energies, in the same gap, has (+2/+1) at 0.44 eV; (+1/0) at 2.26 eV; (0/−1) at 2.55 eV; (−1/−2) at 3.42 eV.", "At a charge of −2, it has 1 Se at 1.75 Å, 2 Na at 2.28 to 2.36 Å and 1 Pr at 2.52 Å, and one O atom has moved 1.2 Å away from it. At a charge of −1, with one unpaired electron and 93% of the atoms' spin on two O, it has 1 Se at 1.80 Å, 1 O at 2.09 Å, 1 Na at 2.29 Å and 1 Pr at 2.55 Å, and one O atom has moved 1.1 Å away from it. At a charge of 0, it has 1 O at 1.45 Å. At a charge of +1, with one unpaired electron and 70% of the atoms' spin on one O, it has 1 O at 1.32 Å. At a charge of +2, it has 2 O at 1.40 to 1.50 Å.", "At a charge of +1, HSE06 leaves a force of 1.2 eV/Å, net of any in the perfect cell, on an atom, so that state might gain up to some tenths of an eV by relaxing.", "In the study in r²SCAN, the last hole at a charge of +2 is bound hardly more deeply, if at all, than one that traps itself in the perfect crystal, which gains 0.90 eV with its self-interaction avoided. So it may belong or pass to the host, and that charge may not be stable. HSE06 often makes so wide a gap too narrow, by a few tenths of an eV or, in the widest, by over 2 eV, so levels may lie further from one edge or both than is given, and one just inside the true gap may be missed."], "on_the_method": {"known_error": "This sort of defect wasn't checked systematically, but donors' levels deeper than 0.1 eV were 0.3 eV from measured ones on average, and anion vacancies' 0.5 eV."}}, "run_times": {"this_property": ["Our DFT code, r²SCAN single point (24 atoms, 36 k-points): 24 s on 4 vCPUs (AMD EPYC).", "Our DFT code, HSE06 single point (24 atoms, 16 k-points): 1.8 min on 16 vCPUs (AMD EPYC).", "Our DFT code, r²SCAN single point with band energies (24 atoms, 60 k-points, bands at 4 k-points): 10 s on 16 vCPUs (AMD EPYC).", "Our DFT code, r²SCAN DFPT Γ-point phonons, permittivity and Born charges with their ground state (24 atoms, 36 k-points, 4×4×4 k-mesh for the field's response in a reduced basis): 30 min on 16 vCPUs (AMD EPYC).", "pydefect, finite-size charge corrections, 19 runs: 2 to 3 s each on 4 vCPUs (AMD EPYC), summing to 47 s.", "Its runs, timed or not, include those on the perfect crystal, and the semilocal search for the defect's structures."]}}